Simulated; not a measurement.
{"formula": "ThRhH4", "space_group": "P2_1/m", "property": "relaxed structure and formation energy", "method": {"name": "r²SCAN", "program": "our DFT code", "known_error": "On compounds other than oxides and halides in our tests, it missed measured formation enthalpies by 0.06 eV per atom and volumes by 1.6% on average. Its competing phases and elements may have used any of our builds. Put on one zero, their energies agreed within 0.13 meV per atom in nine of ten, but about one magnetic run in fifty ended in another state."}, "notes": ["The values with spin–orbit coupling rest on a further run, with no atom moved. All the others leave it out. In our tests on ThN and ThTe, the coupling raised the formation energy by 0.01 eV per atom in our DFT code, but by 0.06 and 0.03 in VASP.", "The hull is built from a list of measured and predicted phases of these elements, in the same method. Most of those were relaxed by a learned potential and then loosely by DFT, which in a few left the potential's cell as it was.", "In our tests the cohesive energies of 22 transition metals missed by 0.4 eV per atom on average, and a compound carries its elements' errors in proportion.", "In our tests the cohesive energies of Th to Cm missed by up to 1 eV per atom.", "The states at the Fermi level are averaged over about 0.1 eV.", "The formation energy leaves out zero-point energy, which matters with so much hydrogen.", "A label such as H1 counts that element's sites, in the structure's order.", "The formation energy is relative to fcc Th, fcc Rh and H₂ molecules.", "Thorium has no stable isotope, so this crystal is radioactive."], "values": {"formation_energy_eV_per_atom": -0.518, "energy_above_hull_meV_per_atom": 0, "cohesive_energy_eV_per_atom": 3.97, "band_gap_eV": 0.0, "states_at_fermi_level_per_eV_per_atom": 0.2, "unenhanced_sommerfeld_coefficient_mJ_per_K2_per_mol_of_atoms": 0.46, "density_g_per_cm3": 9.26, "volume_Å3_per_atom": 10.13, "magnetic_order": "none", "formation_energy_with_spin_orbit_eV_per_atom": -0.517, "band_gap_with_spin_orbit_eV": 0.0, "states_at_fermi_level_with_spin_orbit_per_eV_per_atom": 0.2, "dimensions_of_bonding": 3, "is_polar": false, "nearest_neighbours_Å": {"Rh–H": 1.73, "Th–H": 2.44}, "neighbours": {"Th": "13 H at 2.44 to 3.01 Å and 6 Rh at 3.05 to 3.41 Å", "Rh": "6 H (3 at 1.73, 2 at 1.78 and 1 at 2.44 Å) and 6 Th at 3.05 to 3.41 Å", "H1": "2 Rh at 1.73 Å (180° apart) and 4 Th (2 at 2.80 and 2 at 3.01 Å)", "H2": "2 Rh at 1.73 and 2.44 Å and 3 Th (2 at 2.49 and 1 at 2.65 Å)", "H3": "1 Rh at 1.78 Å and 3 Th (1 at 2.44, 1 at 2.46 and 1 at 2.49 Å)"}, "shortest_distances_of_other_pairs_Å": {"Rh–Rh": 3.47}, "lowest_mixture_of_other_formulas": [{"formula": "ThRhH3", "space_group": "Cmcm", "share_of_atoms": 0.556, "formation_energy_eV_per_atom": -0.593, "structure_is_from": "Alexandria"}, {"formula": "ThRhH6", "space_group": "R-3m", "share_of_atoms": 0.444, "formation_energy_eV_per_atom": -0.419, "structure_is_from": "Alexandria"}], "energy_above_that_mixture_meV_per_atom": -3}, "structure": {"cell": {"a": 4.165, "b": 4.84, "c": 6.265, "beta": 105.74}, "sites": [["Th", "2e", 0.3555, 0.25, 0.7312], ["Rh", "2e", 0.1812, 0.25, 0.1937], ["H", "2a", 0, 0, 0], ["H", "2e", 0.586, 0.25, 0.1697], ["H", "4f", 0.1898, 0.5173, 0.3892]], "relaxed_in": "r²SCAN", "before_relaxation": {"source": "a calculated one from the Alexandria database", "space_group": "P2_1/m", "cell": {"a": 4.147, "b": 4.85, "c": 6.234, "beta": 105.89}, "sites": [["Th", "2e", 0.3571, 0.25, 0.7321], ["Rh", "2e", 0.1754, 0.25, 0.2001], ["H", "2a", 0, 0, 0], ["H", "2e", 0.589, 0.25, 0.1728], ["H", "4f", 0.191, 0.5254, 0.3935]]}}, "notes_on_the_results": {"notes": ["DFT reaches this structure both by itself and after a learned potential has taken the relaxation's first steps. No distortion of lower symmetry was looked for, except any that an order of spins or orbitals brings, so the crystal may be unstable against one.", "Through its 13 H, Th shares faces with 4 Th and 6 Rh, edges with 4 Th and 1 Rh, and corners with 6 Th. Through its 6 H, Rh shares faces with 6 Th, an edge with 1 Th, and corners with 4 Rh (Rh–H–Rh 172 to 180°).", "Another structure of this formula, one built by analogy with a form of ThCoH₄, in space group Cmcm, lies 14 meV per atom above the crystal.", "No lower state came from starting with parallel spins.", "Its electrons could fill whole bands, but these overlap the next by at least 1.17 eV."]}, "run_times": {"relaxation_and_ground_state": ["The learned potential PET-MAD, first guess at the structure, which DFT may not use (12 atoms): 17 s on 4 vCPUs (AMD EPYC).", "Our DFT code, r²SCAN single point, 3 runs (12 atoms): from 16 s to 21 s (both of those: 72 k-points, spin-polarised) on 4 vCPUs (Intel Xeon), summing to 53 s.", "Our DFT code, r²SCAN single point, 3 runs (12 atoms): from 10 s (270 k-points, spin-polarised, light settings) to 13 s (700 k-points) on 16 vCPUs (Intel Xeon), summing to 34 s.", "Our DFT code, r²SCAN relaxation, 4 runs (12 atoms): from 7 s (324 k-points, 7 steps) to 27 s (700 k-points, 6 steps) on 16 vCPUs, summing to 62 s.", "Our DFT code, r²SCAN single point with band energies (12 atoms, 352 k-points, bands at 497 k-points): 7 s on 16 vCPUs (AMD EPYC).", "Our DFT code, r²SCAN single point with density of states (12 atoms, 144 k-points, 1,152-point k-mesh for the density of states): 6 s on 16 vCPUs (Intel Xeon).", "Our DFT code, r²SCAN+SOC single point with density of states (12 atoms, 144 k-points, 1,152-point k-mesh for the density of states): 27 s on 16 vCPUs (Intel Xeon).", "Together these used 41 vCPU-minutes."]}}